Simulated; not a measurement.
{"formula": "K2NiI2Br2", "space_group": "Fmmm", "property": "band gap", "method": {"name": "HSE06, without phonons or spin–orbit coupling, but for the values that name the coupling", "program": "dft", "known_error": "In our tests on 44 magnetic insulators of 3d metals, HSE06 missed the measured gap, mostly an edge of absorption, by 0.7 eV on average, and was usually too wide."}, "notes": ["Those differ slightly, which adds to the error of any difference between the runs, and can by itself fail a check.", "Whether the gap is direct is judged in the zone of the magnetic cell, which is twice as large as the crystal's primitive cell and folds its bands.", "That is with the moments along c, and is only an estimate, since a magnet's band edges may be other states in the two methods.", "The remaining notes are on the crystal's structure and ground state.", "r²SCAN+U+rVV10 can choose the wrong magnetic order, or give one to a crystal that really has none."], "structure": {"cell": {"a": 8.568, "b": 9.806, "c": 11.862}, "sites": [["K", "8f", 0.25, 0.25, 0.25], ["Ni", "4a", 0, 0, 0], ["I", "8h", 0, 0.2758, 0], ["Br", "8i", 0, 0, 0.2068]], "relaxed_in": "r²SCAN+U+rVV10 (U = 2.4 eV on Ni)", "starting_structure": "a calculated one from the Alexandria database"}, "values": {"band_gap_eV": 2.1, "gap_type": "indirect, but nearly direct", "least_direct_gap_eV": 2.11, "band_gap_with_spin_orbit_eV": 2.02, "sizes_of_the_largest_moments_within_atomic_spheres_μB": {"Ni": 1.63}}, "ground_state": {"method": "r²SCAN+U+rVV10", "program": "dft", "energy_above_hull_meV_per_atom": 125, "band_gap_eV": 1.33, "band_gap_with_spin_orbit_eV": 1.25, "magnetic_order": "antiferromagnetic"}, "notes_on_the_results": {"notes": ["HSE06 was started in more than one way, since it can stay in whichever state of an open shell it begins with.", "The run that is given began from the r²SCAN+U+rVV10 ground state's filling of the orbitals, with a U on the d or f orbitals in its semilocal first stage alone.", "It ends 26 meV per atom below the state that HSE06 reaches from r²SCAN+U+rVV10's moments alone, on the same structure.", "The gap with spin–orbit coupling is HSE06's, less the 0.08 eV that the coupling takes from the gap in r²SCAN+U+rVV10 on this structure."]}, "run_times": {"this_property": ["HSE06 single point with band energies (14 atoms, 3×3×3 k-mesh, bands at 7 k-points, spin-polarised): 3.2 min on 16 vCPUs (Intel Xeon).", "PBEsol+U single point (14 atoms, 8 k-points, spin-polarised): 11 s on 4 vCPUs (Intel Xeon).", "PBEsol+U single point, 4 runs (14 atoms, 8 k-points, spin-polarised): 5 s each on 16 vCPUs (Intel Xeon), summing to 20 s.", "PBEsol+U search for the lowest filling of the orbitals (14 atoms, 8 k-points, spin-polarised, light settings): 1.8 min on 4 vCPUs (Intel Xeon).", "HSE06 single point (14 atoms, 3×3×3 k-mesh, spin-polarised): 6.8 min on 16 vCPUs (Intel Xeon).", "HSE06 single point with band energies (14 atoms, 3×3×3 k-mesh, bands at 7 k-points, spin-polarised): 3.8 min on 32 vCPUs (Intel Xeon).", "Together these used 4.9 vCPU-hours."]}}